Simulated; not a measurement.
{"formula": "BaSnGe3O9", "space_group": "P-6c2", "property": "Seebeck coefficient against doping and temperature", "of": {"carriers": "electrons"}, "method": {"name": "Boltzmann equation at a constant relaxation time, on r²SCAN's bands with spin–orbit coupling", "program": "The DFT code and BoltzTraP2 26.3.1", "known_error": "In our only tests with gaps over 1 eV in r²SCAN, on three oxides and TiCoSb, whose gaps reach 2.2 eV, it fell short of all 14 measured coefficients, typically by a third. Our checks add no k-points between the lines that a note describes, so a value can occasionally be off by several times what they show, above all where many bands cross near an edge, as in a supercell."}, "notes": ["Each mass is that of one parabolic band with as many electrons and the same conductivity or Seebeck coefficient.", "The values without an axis are for grains of all orientations side by side.", "While one sign of carrier conducts, the coefficient depends on how the relaxation time changes with energy, and not on its length. The second set of values has scattering in proportion to the density of states, which in doped crystals missed measurements by more, nearly always falling short, and sometimes had the wrong sign.", "The highest power factor is sought among the dopings of 10¹⁷ to 10²¹ per cm³ that give the coefficient the carriers' own sign, and leave the Fermi level within 0.5 eV of the gap.", "Doping only moves the Fermi level in the static crystal's bands, which is crude at 10²¹ per cm³. Phonon drag and polarons are left out, and whether the crystal can be so doped or so heated isn't calculated.", "The remaining notes are on the crystal's structure and ground state.", "The gap in r²SCAN is typically 20 to 30% too narrow, by our tests."], "caution": "Some of these results are doubtful; see the notes after them.", "structure": {"cell": {"a": 6.927, "c": 10.302}, "sites": [["Ba", "2a", 0, 0, 0], ["Sn", "2c", "1/3", "2/3", 0], ["Ge", "6k", 0.4453, 0.0389, 0.25], ["O", "6k", 0.3979, 0.268, 0.25], ["O", "12l", 0.0989, 0.4092, 0.1091]], "relaxed_in": "r²SCAN", "starting_structure": "a measured one from the Crystallography Open Database"}, "values": {"net_doping_per_cm3": [1e+18, 1e+19, 1e+20, 1e+21], "seebeck_coefficient_microvolt_per_K": {"300 K": [-373, -186, -55, null], "600 K": [-463, -269, -104, null], "900 K": [-517, -321, -143, null]}, "seebeck_coefficient_with_scattering_by_density_of_states_microvolt_per_K": {"300 K": [-328, -146, -33, null], "600 K": [-416, -223, -68, null], "900 K": [-467, -272, -100, null]}, "seebeck_coefficient_by_axis_microvolt_per_K": {"a": {"300 K": [-373, -186, -55, null], "600 K": [-463, -269, -104, null], "900 K": [-517, -321, -142, null]}, "c": {"300 K": [-373, -186, -55, null], "600 K": [-464, -269, -104, null], "900 K": [-518, -321, -143, null]}}, "conductivity_over_relaxation_time_1e18_per_ohm_m_s": {"300 K": [0.071, 0.7, 6.6, null], "600 K": [0.068, 0.68, 6.5, null], "900 K": [0.066, 0.66, 6.3, null]}, "conductivity_over_relaxation_time_by_axis_1e18_per_ohm_m_s": {"a": {"300 K": [0.068, 0.67, 6.3, null], "600 K": [0.065, 0.65, 6.2, null], "900 K": [0.063, 0.63, 6.0, null]}, "c": {"300 K": [0.077, 0.76, 7.2, null], "600 K": [0.074, 0.74, 7.0, null], "900 K": [0.072, 0.72, 6.9, null]}}, "fermi_level_above_the_conduction_band_bottom_eV": {"300 K": [-0.04, 0.03, 0.19, null], "600 K": [-0.15, -0.02, 0.18, null], "900 K": [-0.27, -0.09, 0.16, null]}, "conductivity_mass_in_electron_masses": {"300 K": [0.4, 0.4, 0.43, null], "600 K": [0.41, 0.41, 0.44, null], "900 K": [0.43, 0.43, 0.45, null]}, "seebeck_mass_in_electron_masses": {"300 K": [0.39, 0.39, 0.4, null], "600 K": [0.4, 0.4, 0.4, null], "900 K": [0.4, 0.4, 0.41, null]}, "highest_power_factor_over_relaxation_time_1e10_W_per_m_K2_s": {"300 K": 2.6, "600 K": 7.2, "900 K": 13}, "doping_at_that_power_factor_per_cm3": {"300 K": 2e+19, "600 K": 6e+19, "900 K": 1e+20}, "seebeck_coefficient_at_that_power_factor_microvolt_per_K": {"300 K": -132, "600 K": -134, "900 K": -135}, "gap_of_these_bands_eV": 3.71}, "ground_state": {"method": "r²SCAN", "program": "dft", "energy_above_hull_meV_per_atom": 7, "magnetic_order": "none"}, "notes_on_the_results": {"notes": ["The bands have a gap of 3.71 eV, against a gap of 3.72 eV without spin–orbit coupling.", "Within 0.3 eV of their bottom, the conduction bands have minima at Γ (one valley).", "The sums count the calculated bands' states within 1.2 eV of the band edges, with BoltzTraP2's limit on the Fermi function's argument (fd._FD_XMAX) set to 60. For the second set, our script finds the mean squared velocity at each energy in bins of 0.005 meV, on up to eight randomly shifted k-meshes.", "BoltzTraP2 interpolated the bands from 180 k-points that symmetry leaves distinct, and misses further points near the edges by about 1 meV. The crystal's lattice planes lie up to 10.3 Å apart, so each k-point near a band edge was put on a line of 16 across the zone, at right angles to those planes. As a check, the sums were repeated with lines of half as many, and with a Fourier series that is smoother from one line to the next, each time with other random shifts. That changes the given tables of Seebeck coefficients and conductivities by 2% or less, with a coefficient's size taken as at least 86 μV/K and at most 500.", "A null Seebeck coefficient at one doping is where the Fermi level would lie over 0.5 eV beyond the gap, which wasn't calculated."]}, "run_times": {"this_property": ["r²SCAN+SOC single point with band energies, 3 runs (28 atoms, 48 k-points): from 25 s (bands at 3 k-points) to 2.2 min (bands at 76 k-points) on 16 vCPUs (AMD EPYC), summing to 3.3 min.", "r²SCAN+SOC single point with band energies (28 atoms, 48 k-points, bands at 126 k-points): 4.2 min on 16 vCPUs (Intel Xeon).", "BoltzTraP2, band interpolation and Boltzmann transport, 3 runs (28 atoms, 42 bands): from 50 s (180 irreducible k-points) to 53 s (108 irreducible k-points) on 4 vCPUs (AMD EPYC), summing to 2.6 min.", "BoltzTraP2, band interpolation and search for valleys (28 atoms, 42 bands, 60 irreducible k-points): 2 s on 4 vCPUs (AMD EPYC).", "Together these used 2.2 vCPU-hours."]}}